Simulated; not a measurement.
{"material": "amorphous Ca₀.₆Si₀.₄O₁.₄ on monolayer WSe₂", "family": "amorphous insulators on monolayer channels", "design": {"channel": "WSe2", "host": "Ca", "guest": "Si", "share": 0.4, "nitrogen": 0}, "what": "band alignment of amorphous Ca₀.₆Si₀.₄O₁.₄ and monolayer WSe₂, as the mean of 16 stacks", "method": "A stack is periodic, with one perfect trigonal prismatic sheet of 12 formula units between the two faces of a film of the insulator. The film was melted and quenched alone by the learned potential PET-MAD, with every mass set to 25 u, and four hydrogens on each face, which extra anions balance (two H₂O in an oxide). Restraints kept it within 21 Å, the anions apart, and each hydrogen on an anion near its face. That potential, with D3's dispersion, laid the sheet on the film and set the stack's height. Then r²SCAN+rVV10 relaxed its atoms for up to about eight steps at Γ, and r²SCAN at one other k-point lined up the sheet and the film's middle by the potentials at their atoms. The insulator's edges are medians over 6 cells of the glass alone, which PET-MAD quenched and r²SCAN relaxed. They are from PBE0 with 1/ε∞ of exact exchange, in one snapshot of PET-MAD's zero-point and 300 K vibrations. The sheet is cut from the 2H crystal, as r²SCAN+rVV10 relaxes that. Its edges are the free sheet's in HSE06, each moved as spin–orbit coupling moves r²SCAN's. The code is our DFT code, but for the crystal, the spin–orbit shifts and the glass's ε∞, which are VASP's. The optical permittivity is from r²SCAN in VASP.", "check_against_measurements": {"summary": "This method failed its check, against 20 barriers for holes by photoemission on MoS₂ and WS₂ of one or more layers. A change of insulator was 1.31 eV off (root mean square), where 0.5 was allowed and predicting no change gives 1.28. The values were 1.0 eV off, and the worst, one each of TiO₂ and ZnO, 2.5 eV. Three changes of channel on silica were 0.95 eV off, against 0.57. Six conduction edges by internal photoemission were from 0.4 eV too low to 1.4 eV too high. These figures are from before hydrogen was tethered to the anions in the melt. The channel's gap, which the barrier for electrons subtracts, is unchecked, as are the density, the permittivity and the bonds.", "properties": {}}, "caveats": ["The barriers rest on the dipoles of the film's faces, which the potential and the assumed amount of hydrogen set, and the standard errors leave that out. The potential feels no long-range field, and nothing keeps a film unpolarised. So a stack's barriers are for the film's middle, between faces whose own can differ by 2 eV. An insulator that is grown on a sheet may meet it quite differently, and its screening of the sheet's gap isn't included.", "A stack has a gap if r²SCAN gives it over 0.3 eV at its one k-point. The others are averaged in, and the mean is unsound if they are the majority.", "By our own rule, a cell is partly crystallised if its cations' strongest Bragg peak is over half a perfect crystal's. Glassy ones have 0.15 to 0.4 of it, and some lie between.", "The hybrid's gaps of these glasses can miss those of real films by about 2 eV either way. Silica's is 9.9 eV against a measured 8.9 (Afanas'ev and Stesmans, 2000).", "The quick quench leaves defects in some films, such as molecules of water, or silicon with under four anions."], "percent_of_stacks_with_a_gap": 100.0, "channel_gap_ev": 1.763, "values": {"electron_barrier_ev": 2.675, "hole_barrier_ev": 2.337, "insulator_gap_ev": 6.775, "density_g_cm3": 2.735, "optical_permittivity": 2.666}, "standard_errors_of_sampling": {"electron_barrier_ev": 0.157, "hole_barrier_ev": 0.142, "insulator_gap_ev": 0.221, "density_g_cm3": 0.039, "optical_permittivity": 0.027}, "standard_deviation_between_stacks_ev": 0.37, "with_the_glass_edges_from": {"r2scan": {"electron_barrier_ev": 1.82, "hole_barrier_ev": 0.662}, "hse06": {"electron_barrier_ev": 2.066, "hole_barrier_ev": 1.4}, "dielectric_dependent_pbe0_at_rest": {"electron_barrier_ev": 2.78, "hole_barrier_ev": 2.545}}, "partly_crystallised_but_counted_with_the_rest": {"stacks": "0 of 16", "cells_of_the_glass": "0 of 6"}, "estimate_for_four_sheets": {"how": "No such stack was calculated. Four free sheets' edges are placed by the potentials at their outermost sheet's atoms, in the monolayer's line-up. They are from a 6×6 k-mesh, which can widen the gap by about 0.1 eV.", "electron_barrier_ev": 2.791, "hole_barrier_ev": 2.394, "channel_gap_ev": 1.59}, "definitions": "The barrier for holes is the channel's valence edge less the insulator's, and that for electrons is the insulator's conduction edge less the channel's. By our own rule, the glass's valence edge passes over one filled level for every 20 anions, which in oxides usually puts it 0.2 to 0.7 eV under the highest, and with nitrogen can put it further. Its conduction edge passes over up to as many empty levels that are spread over fewer than ten atoms.", "run_times": ["r²SCAN and HSE06 on the channel in our DFT code, 2 runs (3 to 12 atoms): 24 to 45 s each on 16 vCPUs (AMD EPYC, Intel Xeon).", "melt, quench and vibrations of the glass with PET-MAD, 6 runs (113 atoms): 1,828 to 2,548 s each on 4 vCPUs (AMD EPYC).", "r²SCAN relaxation of the glass in our DFT code, 6 runs (113 atoms): 233 to 663 s each on 16 vCPUs (AMD EPYC, Intel Xeon).", "levels of the glass in our DFT code, once with HSE06 and twice with dielectric-dependent PBE0, 6 runs (113 atoms): 206 to 513 s each on 16 vCPUs (AMD EPYC, Intel Xeon).", "melt and quench of the film with PET-MAD, 16 runs (144 atoms): 1,176 to 3,022 s each on 4 vCPUs (AMD EPYC, Intel Xeon).", "relaxation of the sheet on the film with PET-MAD and D3, 16 runs (180 atoms): 320 to 656 s each on 4 vCPUs (AMD EPYC, Intel Xeon).", "r²SCAN+rVV10 relaxation of the stack in our DFT code, 16 runs (180 atoms): 82 to 363 s each on 16 vCPUs (AMD EPYC, Intel Xeon)."]}